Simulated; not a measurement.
{"property": "core-level binding energies and their shifts (XPS)", "surface": "amorphous Al₂O₃ with 7.2 OH per nm²", "species": "AlMeCl2 (dichloro(methyl)aluminium), adsorbed whole. Its Al is bonded to 1 O of the surface. It accepts 4 hydrogen bonds.", "structure_from": "r²SCAN+rVV10 in our DFT code relaxed it, after a search with a learned potential. It's the lowest structure found in which the adsorbate stays whole, and its reactions, which may lead lower, weren't searched for. In that functional it lies at -2.48 eV from the clean slab and the free adsorbate.", "series": ["Core levels after adsorption of the methylaluminium chlorides on amorphous Al₂O₃ with 7.2 OH per nm², changing the number of Cl", "Core levels after adsorption of compounds of Al on amorphous Al₂O₃ with 7.2 OH per nm², changing the ligands", "Core levels after adsorption of AlMeCl2 on hydroxylated amorphous oxides, changing the oxide"], "slab": "The slab was cut from a glass that the learned potential PET-MAD-S 1.6 quenched from the melt, and that r²SCAN+rVV10 relaxed to zero stress. Its lower part is held, and carries three split water molecules. That potential placed the water, and annealed the slab, and r²SCAN+rVV10 then chose among several forms. Here its cell has 37 Al, 61 O, 17 H, C and 2 Cl in all, on 1.11 nm², which makes 0.90 of the added species per nm². This is one patch of 1.1 nm² of one glass, whose sites differ from each other and from other patches'. The clean face is metastable, as a rearranged form of a slab of 111 atoms lies about 1.0 eV lower in r²SCAN+rVV10.", "definition": "A binding energy is the energy that takes one electron out of that atom's core shell, with the other electrons relaxed and the nuclei held, as in the main line of an X-ray photoelectron spectrum (XPS). It counts from the clean face's vacuum level, with the substrate's own lines held where they are on the clean face, as spectra are aligned in practice. A measured spectrum counts from the sample's Fermi level, and so lies several eV lower, so it's the distances between the lines here, the substrate's included, that compare with one. A shift is this line less the other, so that a positive one is a higher binding energy. Its initial-state part is the change in the depth of the shell's Kohn–Sham level without a hole, and its final-state part is the rest, which is negative where the hole is better screened. Satellites, multiplets and vibrations are left out.", "method": "Plane-wave PAW DFT in VASP 6.6.1, in r²SCAN, HSE06 and PBEsol, all on that one structure, with a cutoff of 450 eV, real-space projectors, Gaussian smearing of 0.05 eV, the Γ point, and the Coulomb kernel cut off across the vacuum. The PAW files are Al_GW, O, H, C and Cl_GW. Each energy is the difference of two self-consistent total energies, with and without the hole (ΔSCF). The hole is spherical and has no spin, and the rest of the core is frozen. The runs have no spin. The electron leaves the slab. Our own classical correction turns the thin slab, with a hole in every cell, into a thick solid with one hole. It treats the hole as a charge in a layered dielectric (after Komsa and Pasquarello, Phys. Rev. Lett. 110, 095505, 2013), whose permittivity is the slab's own answer to a field in r²SCAN. With a hole the bands' fillings are held, with few or no empty bands, so VASP's warnings of too few bands and of their order are expected. The energy is minimised until a step gains under 3 meV, or for at most 16 steps (twice, if those still gain over 30), in PBEsol from the ground state's orbitals, and then in each other functional from the last one's. That aims at the state which grows out of the ground state, though where the hole pulls an empty level down, electrons can drift into it. Charges are Bader's, from critic2, and count the hole's own. They're only a rough guide to a shift, since a hole makes its atom's basin swell, and the border between two atoms of one element moves easily. So a species' gain of Bader electrons overstates what the hole draws from the slab, most of all where its atom is bonded to the surface. A bond here is a distance within about 0.4 Å of the sum of two covalent radii.", "scale": "The calculation gives only differences, so each functional is made to match one measured line of each element, which no shift depends on: Al 2p3/2 at 72.7 eV from the Fermi level in aluminium (as given by Preobrajenski et al., 2021), with HSE06 made to match r²SCAN on AlCl3 gas instead; Cl 2p3/2 at 207.39 eV in HCl gas (as given by Beach, 1985); C 1s at 290.84 eV in CH4 gas (as given by Wang and Chong, 2025); O 1s at 539.9 eV in H2O gas (as given by Ozaki et al., 2016). ", "known_errors": "Our lab check was on OH, water and small molecules on oxides, half of them on TiO₂. r²SCAN missed 14 measured shifts between two lines of one element in one sample by 0.30 eV on average, or 11% of their mean size (HSE06 by 0.31 eV and PBEsol by 0.29 eV), and by 1.1 at most, and had the right sign in 14 of the 14 of 0.2 eV or more. It missed 4 distances between lines of unlike elements by 0.34 eV on average, or 0.16% (HSE06 by 0.26 eV and PBEsol by 0.53 eV), and by 0.5 at most. That met our own marks. It had no case like this one, with such a species on this sort of substrate, so these values' errors may be larger. The scale of Al is set in a metallic crystal, and carries over to other materials less well. On such scales r²SCAN's binding energies of gases were off from measurements by -0.1 to +0.1 eV for Sn, -1.2 to -0.3 eV for Ti, -1.1 to -0.3 eV for Cr, +0.3 to +0.4 eV for Fe and +0.2 to +0.9 eV for Co (at most 0.3%), and no other element was tested. A distance between such a line and another element's has that error too, and shifts between like compounds should be surer. On the molecules by which we chose the PAW files, r²SCAN's shifts differed on average from those of all-electron PySCF, whose whole core relaxes, by 0.15 eV for Al (6%; 6 molecules; 0.09 eV in the final-state part alone), 0.09 eV for Cl (3%; 7 molecules; 0.03 eV in the final-state part alone), 0.05 eV for C (1%; 10 molecules; 0.03 eV in the final-state part alone) and 0.03 eV for O (2%; 8 molecules; 0.05 eV in the final-state part alone). In tests on a few insulators and semiconductors, a line moved by 0.03 eV on average and 0.16 at most with the holes twice as far apart, at the same coverage (21 holes, in PBEsol); by 0.03 eV on average and 0.10 at most with a thicker slab (9 holes, in PBEsol); by 0.01 eV on average and 0.08 at most with a finer k-mesh (15 holes, in PBEsol); by 0.03 eV on average and 0.13 at most with a cutoff of 600 eV and exact projectors (9 holes, in r²SCAN). Between our thin slabs of one compound, the distance of the substrate's own lines from each other varies by up to about 0.4 eV (0.7 in SrTiO₃). No shift of a surface species from a free molecule was checked against measurements, and such a one also has the error of the face's vacuum level. The lines are for this coverage, and include the field of the species in the other cells. In three PBEsol tests outside metals, a quarter of the coverage moved a line by 0.14 to 0.37 eV, or 14 to 27% of the species' change to the vacuum level. A line also depends on its structure: bonds 0.02 Å shorter moved one molecule's Hf 4f by 0.22 eV.", "substrate": {"about": "Its own lines are of a hole on one atom near the clean slab's middle, which is only 5 Å under its outermost atoms, moved by their initial-state shifts to the mean of that element's atoms there.", "binding_energy_eV": {"Al 2p3/2": {"r²SCAN": 79.2, "HSE06": 79.16, "PBEsol": 78.93}, "O 1s": {"r²SCAN": 536.03, "HSE06": 535.99, "PBEsol": 536.04}}, "standard_deviation_of_those_atoms'_levels_in_r²SCAN_eV": {"Al": 0.38, "O": 0.44}, "electronic_permittivity_in_the_slab's_middle_in_r²SCAN": 2.8, "change_of_the_vacuum_level_from_the_clean_face's_in_r²SCAN_eV": 0.52}, "lines": [{"line": "Al 2p3/2", "atom": "Al1", "which_is": "Al in AlMeCl2, bonded to C and 2 Cl, and to O of the surface", "atoms_like_it_with_itself": 1, "bond_lengths_ang": {"C": [1.93], "Cl": [2.18, 2.19], "surface O": [1.82]}, "height_over_the_clean_face's_outermost_heavy_atom_ang": 0.9, "binding_energy_eV": {"r²SCAN": 79.55, "HSE06": 79.51, "PBEsol": 79.35}, "shifts": [{"from": "the substrate's own line", "eV": {"r²SCAN": 0.35, "HSE06": 0.35, "PBEsol": 0.42}, "initial-state_part_in_r²SCAN_eV": 0.21, "final-state_part_in_r²SCAN_eV": 0.14}, {"from": "free AlMeCl2's Al bonded to C and 2 Cl", "eV": {"r²SCAN": -1.99, "HSE06": -2.03, "PBEsol": -2.04}, "initial-state_part_in_r²SCAN_eV": -1.1, "final-state_part_in_r²SCAN_eV": -0.89}], "in_r²SCAN": {"bader_charge_without_and_with_the_hole_e": [2.37, 2.54], "species'_gain_of_bader_electrons_with_the_hole": 0.17, "correction_for_the_hole's_images_already_included_eV": 3.16}}, {"line": "Cl 2p3/2", "atom": "Cl2", "which_is": "Cl in AlMeCl2, bonded to Al", "atoms_like_it_with_itself": 2, "bond_lengths_ang": {"Al": [2.18]}, "hydrogen_bonds": ["accepted from O, 2.15 Å from the H"], "height_over_the_clean_face's_outermost_heavy_atom_ang": 0.5, "binding_energy_eV": {"r²SCAN": 204.37, "HSE06": 204.34, "PBEsol": 204.36}, "shifts": [{"from": "free AlMeCl2's Cl bonded to Al", "eV": {"r²SCAN": -1.52, "HSE06": -1.54, "PBEsol": -1.55}, "initial-state_part_in_r²SCAN_eV": -0.56, "final-state_part_in_r²SCAN_eV": -0.96}], "in_r²SCAN": {"bader_charge_without_and_with_the_hole_e": [-0.81, 0.01], "species'_gain_of_bader_electrons_with_the_hole": 0.1, "range_of_the_like_atoms'_initial-state_shifts_from_this_one_eV": [0.0, 0.08], "correction_for_the_hole's_images_already_included_eV": 3.09}}, {"line": "C 1s", "atom": "C3", "which_is": "C in AlMeCl2, bonded to 3 H and Al", "atoms_like_it_with_itself": 1, "bond_lengths_ang": {"H": [1.09, 1.09, 1.09], "Al": [1.93]}, "height_over_the_clean_face's_outermost_heavy_atom_ang": 2.6, "binding_energy_eV": {"r²SCAN": 288.73, "HSE06": 288.78, "PBEsol": 288.81}, "shifts": [{"from": "free AlMeCl2's C bonded to 3 H and Al", "eV": {"r²SCAN": -1.64, "HSE06": -1.64, "PBEsol": -1.66}, "initial-state_part_in_r²SCAN_eV": -1.02, "final-state_part_in_r²SCAN_eV": -0.62}], "in_r²SCAN": {"bader_charge_without_and_with_the_hole_e": [-0.68, -1.39], "species'_gain_of_bader_electrons_with_the_hole": 0.08, "correction_for_the_hole's_images_already_included_eV": 3.37}}, {"line": "O 1s", "atom": "O4", "which_is": "surface O bonded to H and Al, and to Al of the species", "atoms_like_it_with_itself": 1, "bond_lengths_ang": {"H": [0.96], "Al": [1.92], "species Al": [1.82]}, "height_over_the_clean_face's_outermost_heavy_atom_ang": -0.5, "binding_energy_eV": {"r²SCAN": 538.18, "HSE06": 538.13, "PBEsol": 538.1}, "shifts": [{"from": "the substrate's own line", "eV": {"r²SCAN": 2.15, "HSE06": 2.14, "PBEsol": 2.06}, "initial-state_part_in_r²SCAN_eV": 1.33, "final-state_part_in_r²SCAN_eV": 0.82}], "in_r²SCAN": {"bader_charge_without_and_with_the_hole_e": [-1.51, -0.91], "correction_for_the_hole's_images_already_included_eV": 2.97}}], "agreement_of_the_functionals": {"shifts_whose_sign_they_agree_on": 5, "shifts_whose_sign_they_disagree_on": 0, "their_mean_span": "0.05 eV, or 3% of the shifts' mean size"}, "clean_face's_top_atoms'_binding_energies_in_r²SCAN_eV": ["O bonded to H and 2 Al, 1.3 Å deep: 537.32", "O bonded to H and 2 Al, 2.4 Å deep: 537.54", "Al bonded to 5 O, 1.4 Å deep: 79.40", "Al bonded to 5 O, 3.2 Å deep: 79.84", "O bonded to H and Al, 0.0 Å deep: 536.31", "O bonded to H and Al, 0.5 Å deep: 537.19", "O bonded to H and 3 Al, 2.9 Å deep: 537.35", "Al bonded to 6 O, 2.8 Å deep: 79.67", "O bonded to 3 Al, 2.8 Å deep: 535.97", "O bonded to 3 Al, 2.8 Å deep: 536.76", "Al bonded to 4 O, 3.0 Å deep: 79.31", "O bonded to 2 Al, 2.5 Å deep: 535.84"], "structure": {"about": "In Å, with z along the outward normal. The atoms with lines are numbered, and the rest of the species and the slab's nearest atoms follow.", "cell_ang": [[10.363, 0.0, 0.0], [-0.074, 10.699, 0.0], [0.0, 0.0, 25.0]], "atoms": ["Al1 0.00 0.00 0.00", "Cl2 1.47 1.56 -0.39", "C3 0.11 -0.91 1.70", "O4 0.22 -1.13 -1.41", "H -0.64 -1.70 1.79", "H -0.07 -0.22 2.53", "H 1.09 -1.36 1.86", "Cl -1.93 0.88 -0.55", "H 0.33 -2.05 -1.15", "Al -0.11 -1.10 -3.30", "H 0.94 0.85 -2.35", "H -2.22 -0.80 -2.21", "H -4.30 0.12 -0.72", "H -2.79 3.26 -0.52", "O 0.86 0.53 -3.27", "O 0.52 -2.86 -3.31", "O -1.95 -1.35 -2.96", "H 3.85 3.02 -1.16", "O -4.94 -0.04 -1.42", "O -3.29 3.97 -0.91"]}, "run_times": ["the ground state of a slab in VASP, in PBEsol and then r²SCAN and then HSE06, with its answer to a field (118 atoms): 993 s on 16 vCPUs (AMD EPYC).", "a core hole of a slab in VASP, in PBEsol and then r²SCAN and then HSE06, 4 runs (118 atoms): 357 to 716 s each on 16 vCPUs (AMD EPYC)."]}